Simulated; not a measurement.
{"formula": "AgPuBr6", "space_group": "C2/m", "property": "effective masses", "method": {"name": "r²SCAN+rVV10 without spin–orbit coupling or phonons, as the bare bands' conductivity masses, averaged over each edge's carriers at 300 K", "program": "The DFT code and BoltzTraP2 26.3.1", "known_error": "We have no test on magnets or on bands as narrow as its electrons', whose masses depend strongly on the functional, and whose real carriers often hop as small polarons."}, "notes": ["A carrier's mass is the harmonic mean over directions.", "The distance to the next band is the least at one k-point, among the states within 0.1 eV of the edge.", "The moments are held in their order, which a real crystal may have lost at 300 K. Another order, even of nearly the same energy, can halve or double a heavy mass.", "Values are capped at 50 mₑ. A heavier mass is only rough, and the interpolation's noise can make it far too light.", "The magnetic cell is 4 times as large as the crystal's primitive cell. That folds the bands, so the next band can be the same one, brought from another wavevector.", "In reality an actinide's 5f bands are much changed by spin–orbit coupling and by correlation, which are left out, so the figures for any edge that is made of them are only a rough guide.", "The remaining notes are on the crystal's structure and ground state.", "A partly filled 5f shell has several states in r²SCAN, and a calculation can end in one that is up to 0.1 eV per atom above the lowest, with another gap and another ranking of the magnetic orders.", "r²SCAN puts the filled 5f levels of plutonium too high and the empty ones too low, so the real gap may be much wider than r²SCAN's, as it was by 1.5 to 2 eV in our tests of three dioxides.", "The ground state's band edges weren't searched for again with spin–orbit coupling, so its gap with that may be too wide. The ground state's two gaps alone don't show whether spin–orbit coupling has inverted the bands.", "With spin–orbit coupling a gap in r²SCAN+rVV10 is usually too narrow, unless the bands are inverted, so it needn't be nearer the real one than the gap without.", "r²SCAN+rVV10 can choose the wrong magnetic order, or give one to a crystal that really has none."], "caution": "Some of these results are doubtful; see the notes after them.", "structure": {"cell": {"a": 6.837, "b": 11.505, "c": 6.872, "beta": 113.26}, "sites": [["Ag", "2a", 0, 0, 0], ["Pu", "2d", 0, 0.5, 0.5], ["Br", "4i", 0.2663, 0, 0.7362], ["Br", "8j", 0.2356, 0.1696, 0.2401]], "relaxed_in": "r²SCAN+rVV10", "starting_structure": "a calculated one from the Alexandria database"}, "values": {"electron_mass_mₑ": 9.1, "electron_masses_by_direction_mₑ": {"at 2° from [101]": 3.2, "at 3° from [10−1]": "over 50", "along b": "over 50"}, "electron_mass_within_layers_mₑ": 6.1, "electron_density_of_states_mass_mₑ": 8.7, "effective_density_of_conduction_states_at_300_K_per_cm3": 6.4e+20, "distance_to_the_next_conduction_band_of_its_spin_eV": 0.0, "hole_mass_mₑ": 2.1, "hole_masses_by_direction_mₑ": {"at 2° from [101]": 0.78, "at 2° from [10−1]": 10, "along b": 28}, "hole_mass_within_layers_mₑ": 1.4, "hole_density_of_states_mass_mₑ": 3.7, "effective_density_of_valence_states_at_300_K_per_cm3": 1.8e+20, "distance_to_the_next_valence_band_of_its_spin_eV": 0.0}, "ground_state": {"method": "r²SCAN+rVV10", "program": "dft", "energy_above_hull_meV_per_atom": 30, "magnetic_order": "antiferromagnetic"}, "notes_on_the_results": {"notes": ["Spin–orbit coupling, which is left out, takes much of r²SCAN+rVV10's gap, so the real masses may be far from these, and even several times lighter.", "Electrons: 3.19 mₑ at 2° from [101], 80 at 3° from [10−1] and 680 along b, with a harmonic mean of 9.15. Within the layers the mass runs from 3.19 mₑ at 2° from [101] to 80 at 3° from [10−1], with a harmonic mean of 6.13, or 5.99 with the heavier counted as 50. Their density-of-states mass, with all bands and valleys, is 8.65 mₑ. At the edge's own wavevector, the next band of its spin lies 0.06 eV higher. Among the states within 0.1 eV of the edge, that vertical distance falls to zero.", "The gap of these bands, 0.35 eV, is well under HSE06's, 0.91, so their edges may be other states than the real ones, or have other shapes.", "The remaining notes are on the crystal's structure and ground state.", "The ground state's moments on plutonium are the spins alone, without the orbital moments that spin–orbit coupling brings. The real moments on plutonium, and their order, may be quite different, or they may vanish."]}, "run_times": {"this_property": ["r²SCAN+rVV10 single point with band energies, 7 runs (32 atoms, 48 k-points, spin-polarised): from 6.1 min (bands at 30 k-points) to 11 min (bands at 160 k-points) on 16 vCPUs (Intel Xeon), summing to 62 min.", "BoltzTraP2, band interpolation and Boltzmann transport (32 atoms, 30 bands, 264 irreducible k-points): 8 s on 4 vCPUs (AMD EPYC).", "Together these used 16 vCPU-hours."]}}